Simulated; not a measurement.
{"formula": "RbLi2(BH4)3", "space_group": "P6_222", "property": "band gap under pressure", "method": {"name": "r²SCAN, from cells of slightly less and more volume with the shape and atoms relaxed, at 0 K", "program": "dft", "known_error": "In our tests of r²SCAN on nine mostly stiff crystals without moments, the gap's dE/d ln V was on average 1.0 eV from the measured one and its dE/dP 7 meV per GPa, though a soft crystal's error per GPa can be many times that."}, "notes": ["The remaining notes are on the crystal's structure and ground state.", "The gap in r²SCAN is typically 20 to 30% too narrow, by our tests."], "caution": "Some of these results are doubtful; see the notes after them.", "structure": {"cell": {"a": 7.314, "c": 11.61}, "sites": [["Rb", "3c", 0.5, 0, 0], ["Li", "6i", 0.1345, 0.269, 0], ["B", "3b", 0, 0, 0.5], ["B", "6f", 0.5, 0, 0.2946], ["H", "12k", 0.0395, 0.1524, 0.7739], ["H", "12k", 0.0769, 0.4226, 0.3091], ["H", "12k", 0.1403, 0.507, 0.9011]], "relaxed_in": "r²SCAN", "starting_structure": "a calculated one from the Materials Cloud three-dimensional crystals database, as copied in the data set Massive Atomic Diversity"}, "values": {"gap_slope_with_pressure_meV_per_GPa": 121, "gap_slope_with_log_volume_eV": -2.06, "least_direct_gap_slope_with_log_volume_eV": -2.06, "hydrostatic_bulk_modulus_GPa": 17.0}, "ground_state": {"method": "r²SCAN", "program": "dft", "energy_above_hull_meV_per_atom": 7, "band_gap_eV": 6.93, "magnetic_order": "none"}, "notes_on_the_results": {"notes": ["With 2% less and more volume (steps of 0.02 in ln V), and the shape and atoms relaxed, the pressure changes by +0.36 and −0.32 GPa, which is a bulk modulus of 17.0 GPa. Each 1% of volume changes a by 0.31% and c by 0.39%.", "The r²SCAN gap changes by +40 meV when squeezed and by −42 meV when stretched, so dE/d ln V is −2.06 eV and dE/dP is 121.0 meV per GPa.", "The gap stays direct, so the least direct gap has nearly the same slope.", "A small strain leads to a lower energy, so the structure may be unstable, and these results are for it with its symmetry kept."]}, "run_times": {"this_property": ["r²SCAN relaxation in a fixed cell, 5 runs (54 atoms, 100 k-points): from 16 s (1 step) to 26 s (4 steps) on 16 vCPUs (AMD EPYC), summing to 1.7 min.", "r²SCAN single point with band energies, 3 runs (54 atoms, bands at 24 k-points): from 17 s (18 k-points) to 27 s (32 k-points) on 16 vCPUs (AMD EPYC), summing to 64 s.", "Together these used 44 vCPU-minutes."]}}